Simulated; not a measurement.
{"formula": "SrCa3Cu2O6", "space_group": "Cm", "property": "electric field gradients and quadrupole couplings", "method": {"name": "r²SCAN+U (U = 3 eV on Cu)", "program": "dft", "known_error": "In our tests on 74 crystals, none a known magnet or with a U, 83 quadrupole couplings lay typically 10% from the measured ones, but small ones can be far off, and in four salts with nearly degenerate d orbitals Fe's Mössbauer splittings were mostly 1.6 to 3 times too large."}, "notes": ["The gradients are for atoms at rest. Vzz is the tensor's principal value of largest size. A coupling is the size of eQVzz/h, for the isotope's tabulated quadrupole moment Q (Stone, IAEA, INDC(NDS)-0833, 2021). A site's number counts its element's sites in the structure's order.", "The gradients are those of the magnetic state, whose order, uneven filling of the orbitals or slight distortion can give a site a gradient or an asymmetry that the structure's symmetry forbids. Where it makes a site's atoms differ, the largest is given. An NQR line leaves out the hyperfine field of that order, which would split it.", "The remaining notes are on the crystal's structure and ground state.", "In our tests on ten oxides and oxychlorides of divalent Cu, the gap in r²SCAN with a U missed measured ones by 0.4 eV on average, and was from 1.0 too narrow to 0.4 too wide.", "r²SCAN+U can choose the wrong magnetic order, or give one to a crystal that really has none."], "caution": "The crystal's structure or ground state is in some doubt; see the notes after the results.", "structure": {"cell": {"a": 12.75, "b": 3.81, "c": 6.625, "beta": 105}, "sites": [["Sr", "2a", 0, 0, 0], ["Ca", "2a", -0.0015, 0, 0.4994], ["Ca", "2a", 0.2973, 0, 0.1512], ["Ca", "2a", 0.2983, 0, 0.6471], ["Cu", "2a", 0.6481, 0, 0.8145], ["Cu", "2a", 0.6497, 0, 0.3342], ["O", "2a", 0.1524, 0, 0.3343], ["O", "2a", 0.1512, 0, 0.8161], ["O", "2a", 0.4885, 0, 0.2561], ["O", "2a", 0.4878, 0, 0.7322], ["O", "2a", 0.805, 0, 0.9038], ["O", "2a", 0.8089, 0, 0.4044]], "relaxed_in": "r²SCAN+U (U = 3 eV on Cu)", "starting_structure": "a calculated one from the Materials Project"}, "values": {"sites": {"Sr": {"Vzz_1e21_V_per_m2": 1.7, "asymmetry": 0.14, "isotope": "87Sr", "quadrupole_coupling_size_MHz": 12.6, "highest_NQR_line_MHz": 2.09}, "Ca1": {"Vzz_1e21_V_per_m2": 0.83, "asymmetry": 0.43, "isotope": "43Ca", "quadrupole_coupling_size_MHz": 0.816, "highest_NQR_line_MHz": 0.172}, "Ca2": {"Vzz_1e21_V_per_m2": 0.31, "asymmetry": 0.75, "isotope": "43Ca", "quadrupole_coupling_size_MHz": 0.31, "highest_NQR_line_MHz": 0.063}, "Ca3": {"Vzz_1e21_V_per_m2": -1.44, "asymmetry": 0.67, "isotope": "43Ca", "quadrupole_coupling_size_MHz": 1.42, "highest_NQR_line_MHz": 0.29}, "Cu1": {"Vzz_1e21_V_per_m2": -0.5, "asymmetry": 0.39, "Vzz_axis": "towards a neighbouring O", "isotope": "63Cu", "quadrupole_coupling_size_MHz": 2.64, "highest_NQR_line_MHz": 1.35}, "Cu2": {"Vzz_1e21_V_per_m2": -0.35, "asymmetry": 0.19, "Vzz_axis": "at 89° to its shortest bond (to O)", "isotope": "63Cu", "quadrupole_coupling_size_MHz": 1.85, "highest_NQR_line_MHz": 0.932}, "O1": {"Vzz_1e21_V_per_m2": 10.8, "asymmetry": 0.53, "isotope": "17O", "quadrupole_coupling_size_MHz": 6.68, "highest_NQR_line_MHz": 1.91}, "O2": {"Vzz_1e21_V_per_m2": 10.7, "asymmetry": 0.56, "isotope": "17O", "quadrupole_coupling_size_MHz": 6.61, "highest_NQR_line_MHz": 1.88}, "O3": {"Vzz_1e21_V_per_m2": 6.49, "asymmetry": 0.19, "isotope": "17O", "quadrupole_coupling_size_MHz": 4.02, "highest_NQR_line_MHz": 1.2}, "O4": {"Vzz_1e21_V_per_m2": 6.12, "asymmetry": 0.2, "isotope": "17O", "quadrupole_coupling_size_MHz": 3.79, "highest_NQR_line_MHz": 1.13}, "O5": {"Vzz_1e21_V_per_m2": 4.98, "asymmetry": 0.32, "isotope": "17O", "quadrupole_coupling_size_MHz": 3.08, "highest_NQR_line_MHz": 0.907}, "O6": {"Vzz_1e21_V_per_m2": 5.71, "asymmetry": 0.33, "isotope": "17O", "quadrupole_coupling_size_MHz": 3.53, "highest_NQR_line_MHz": 1.04}}}, "ground_state": {"method": "r²SCAN+U", "program": "dft", "energy_above_hull_meV_per_atom": 12, "magnetic_order": "antiferromagnetic"}, "notes_on_the_results": {"notes": ["By Löwdin's projections, Cu1's d orbitals hold 9.36 electrons, and dxy + dx²−y² − (dxz + dyz)/2 − dz² is +0.22, with z along the axis of Vzz; Cu2's d orbitals hold 9.36 electrons, and dxy + dx²−y² − (dxz + dyz)/2 − dz² is −0.46, with z along the axis of Vzz. These counts move charge from anions to cations, so they compare only between sites with like neighbours, and to about 0.03 electron. A positive imbalance makes Vzz more positive, but uneven p orbitals, which aren't counted, often outweigh it.", "The remaining notes are on the crystal's structure and ground state.", "The electrons with a U may settle in several states, and this is the lowest that a search found in this cell."]}, "run_times": {"this_property": ["r²SCAN+U single point with electric field gradients (24 atoms, 140 k-points, spin-polarised): 77 s on 16 vCPUs (AMD EPYC).", "r²SCAN+U single point (24 atoms, 140 k-points, spin-polarised): 89 s on 16 vCPUs (AMD EPYC).", "Together these used 44 vCPU-minutes."]}}